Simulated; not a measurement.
{"formula": "Ag4SiO4", "space_group": "P4_2/n", "property": "elastic stiffness", "method": {"name": "r²SCAN, from the stresses under strains of about 1% with the atoms relaxed, at 0 K", "program": "dft", "known_error": "In our tests of r²SCAN on semiconductors and insulators without moments, the bulk modulus was typically 6% from the measured one (167 crystals), and the shear modulus 4%, mostly too high (57)."}, "notes": ["The constants are the independent ones, in Voigt's notation, with x along a and y in the plane of a and b.", "The first three moduli are a polycrystal's, as Hill's means of Reuss's and Voigt's bounds, and they give the sound speeds and the Debye temperature. The hydrostatic bulk modulus is a single crystal's, in the limit of zero pressure. The minimum conductivity is Cahill's estimate of what vibrations alone would carry in the same solid fully disordered, at high temperature, and isn't the crystal's.", "An elastically stable crystal can still have unstable vibrations.", "The remaining notes are on the crystal's structure and ground state.", "r²SCAN puts Cu's and Ag's filled d levels too high, so such a compound's gap is typically 0.8 to 1.5 eV too narrow, and can close."], "structure": {"origin_choice": 2, "cell": {"a": 7.415, "c": 4.758}, "sites": [["Ag", "8g", 0.0733, 0.6389, 0.208], ["Si", "2a", 0.25, 0.25, 0.25], ["O", "8g", 0.0794, 0.1871, 0.0549]], "relaxed_in": "r²SCAN", "starting_structure": "a measured one from the Crystallography Open Database"}, "values": {"bulk_modulus_GPa": 71.5, "shear_modulus_GPa": 12.1, "young_modulus_GPa": 34.3, "poisson_ratio": 0.42, "elastically_stable": true, "elastic_constants_GPa": {"C11": 97.8, "C12": 85.9, "C13": 64.8, "C33": 66.1, "C44": 14.9, "C66": 22.8, "C16": -1.6}, "density_g_per_cm3": 6.65, "hydrostatic_bulk_modulus_GPa": 66.1, "bulk_modulus_bounds_GPa": [66.1, 77.0], "shear_modulus_bounds_GPa": [10.6, 13.6], "universal_anisotropy_index": 1.6, "bulk_over_shear_modulus": 5.92, "young_moduli_along_x_y_z_GPa": [19.4, 19.4, 20.4], "linear_compressibilities_along_x_y_z_per_TPa": [0.35, 0.35, 14.4], "longitudinal_sound_speed_km_per_s": 3.63, "transverse_sound_speed_km_per_s": 1.35, "mean_sound_speed_km_per_s": 1.53, "debye_temperature_K": 187, "minimum_lattice_thermal_conductivity_W_per_m_K": 0.59}, "ground_state": {"method": "r²SCAN", "program": "dft", "energy_above_hull_meV_per_atom": 0, "magnetic_order": "none"}, "run_times": {"this_property": ["r²SCAN relaxation in a fixed cell for the elastic constants, 3 runs (18 atoms, 192 k-points): from 28 s (1 step) to 96 s (5 steps) on 4 vCPUs, summing to 3.5 min.", "r²SCAN relaxation in a fixed cell for the elastic constants, 2 runs (18 atoms, 192 k-points, 5 steps): 4 to 5 s each on one H100 GPU.", "r²SCAN single point for the elastic constants (18 atoms, 192 k-points): 35 s on 4 vCPUs (Intel Xeon).", "Together these used 16 vCPU-minutes and 9 s of an H100."]}}